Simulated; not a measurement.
{"formula": "CsKSnI4", "space_group": "I4mm", "property": "spin–orbit splittings at the band edges", "method": {"name": "r²SCAN with spin–orbit coupling", "program": "dft", "known_error": "In our tests on 11 semiconductors with no atom heavier than tellurium, r²SCAN's split-off energies were typically 5% under the measured ones (in Carrier and Wei, arXiv:cond-mat/0403409), while its gaps are usually too narrow, and its spin splittings have had only one test against measurement (Sakano et al., arXiv:1205.3005)."}, "notes": ["The bands, and so the gap, were made self-consistent with spin–orbit coupling, with no atom moved.", "Coordinates of k are in the reciprocal axes of the conventional cell.", "The remaining notes are on the crystal's structure and ground state.", "With spin–orbit coupling a gap in r²SCAN+rVV10 is usually too narrow, so it needn't be nearer the real one than the gap without."], "caution": "The crystal's structure or ground state is in some doubt; see the notes after the results.", "values": {"r²SCAN_gap_without_the_coupling_eV": 1.0, "r²SCAN_gap_with_the_coupling_eV": 0.79, "valence_top_at": "near k = (0.5, 0.5, 0.02)", "conduction_bottom_at": "near k = (0.5, 0.5, 0.02)", "valence_spin_splitting_meV": 4, "valence_spin_splitting_coefficient_α_eV_Å": 0.58, "conduction_spin_splitting_meV": 4, "conduction_spin_splitting_coefficient_α_eV_Å": 0.55}, "structure": {"cell": {"a": 6.089, "c": 18.473}, "sites": [["Cs", "2a", 0, 0, 0], ["K", "2a", 0, 0, 0.272], ["Sn", "2a", 0, 0, 0.6356], ["I", "2a", 0, 0, 0.4614], ["I", "2a", 0, 0, 0.8019], ["I", "4b", 0, 0.5, 0.1417]], "relaxed_in": "r²SCAN+rVV10", "starting_structure": "a calculated one from the Alexandria database"}, "ground_state": {"method": "r²SCAN+rVV10", "program": "dft", "energy_above_hull_meV_per_atom": 75, "magnetic_order": "none"}, "notes_on_the_results": {"notes": ["Without the coupling, neither edge is a threefold level that lies clear of the other bands, so no split-off energy is given.", "Spins at the valence edge: the band's two branches lie 3.7 meV apart. The edge lies 0.007 Å⁻¹ from the zone-boundary point k = (0.5, 0.5, 0), where time reversal makes them meet, and 1.2 meV higher than the band there. Near that point they part by 2αk, with a linear coefficient α of 0.58 eV Å along [1 1 0], 0.45 along [1 −1 0], and next to nothing at right angles to both. The edge's offset is partly in a direction with less splitting, and parts the levels only as 0.003 Å⁻¹ would at the largest α. The spins circle round the point at right angles to k, in Rashba's pattern. Their component along any one axis makes up at most 63% of their squared length, with each direction of k weighted by its splitting squared. The points that are equivalent to it, or nearly, have other axes, and over them all the share is 50%. Rashba's pattern makes up 98% of the spins' squared length, with the same weights.", "Spins at the conduction edge: the band's two branches lie 3.5 meV apart. The edge lies 0.007 Å⁻¹ from the zone-boundary point k = (0.5, 0.5, 0), where time reversal makes them meet, and 1.2 meV lower than the band there. Near that point they part by 2αk, with a linear coefficient α of 0.55 eV Å along [1 1 0], 0.43 along [1 −1 0], and next to nothing at right angles to both. The edge's offset is partly in a direction with less splitting, and parts the levels only as 0.003 Å⁻¹ would at the largest α. The spins turn the opposite way to k as k goes round the point, in Dresselhaus's pattern. Their component along any one axis makes up at most 66% of their squared length, with each direction of k weighted by its splitting squared. The points that are equivalent to it, or nearly, have other axes, and over them all the share is 50%. Rashba's pattern makes up 3% of the spins' squared length, with the same weights.", "The remaining notes are on the crystal's structure and ground state.", "At its size, the gap in r²SCAN+rVV10 is typically 20 to 40% too narrow, by our tests, and can be under half the real one."]}, "run_times": {"this_property": ["r²SCAN single point, 2 runs (7 atoms): 16 s (32 k-points) and 25 s (147 k-points) on 4 vCPUs (Intel Xeon).", "r²SCAN single point with band energies, 4 runs (7 atoms, 32 k-points): from 17 s (bands at 5 k-points) to 40 s (bands at 41 k-points) on 4 vCPUs (Intel Xeon), summing to 1.7 min.", "r²SCAN+SOC single point with band energies (7 atoms, 32 k-points, with a search for the band edges over many further k-points): 47 s on 16 vCPUs (Intel Xeon).", "Together these used 22 vCPU-minutes."]}}